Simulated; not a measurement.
{"formula": "YAuZn", "space_group": "Pnma", "property": "plasma frequency and Fermi velocity", "method": {"name": "r²SCAN", "program": "The DFT code and BoltzTraP2 26.3.1", "known_error": "In our tests on 28 metals, its plasma frequencies missed the measured ones by 13% in the median and were mostly too high, most of all in the magnets Fe and FeSn, at 1.7 and 2.6 times the measured."}, "notes": ["BoltzTraP2 interpolated the bands from 1001 irreducible k-points. The sums over the Fermi surface are at 300 K, without spin–orbit coupling. The plasma frequency is Drude's, unscreened. All electrons are taken to have one mean free path λ, which isn't calculated. Correlations that make electrons heavier are left out."], "values": {"plasma_frequency_eV": 3.98, "rms_fermi_velocity_1e5_m_per_s": 4.43, "resistivity_times_mean_free_path_1e-16_ohm_m2": 15.0, "lowest_plasma_frequency_eV": 3.24, "highest_plasma_frequency_eV": 4.56, "resistivity_times_mean_free_path_along_best_axis_1e-16_ohm_m2": 11.8, "resistivity_times_mean_free_path_along_worst_axis_1e-16_ohm_m2": 21.9}, "structure": {"cell": {"a": 6.954, "b": 4.52, "c": 7.747}, "sites": [["Y", "4c", 0.0052, 0.25, 0.2112], ["Au", "4c", 0.279, 0.25, 0.9105], ["Zn", "4c", 0.192, 0.25, 0.5797]], "relaxed_in": "r²SCAN", "starting_structure": "a calculated one from the Alexandria database"}, "ground_state": {"method": "r²SCAN", "program": "dft", "energy_above_hull_meV_per_atom": 0, "magnetic_order": "none"}, "notes_on_the_results": {"notes": ["The plasma frequency is 4.56 eV along a, 4.03 along b and 3.24 along c, with a root mean square of 3.98. On their own k-mesh, these sums have 0.63 states per eV and atom at the Fermi level.", "The resistivity times λ is 11.8 × 10⁻¹⁶ Ω m² along a, 14.3 along b and 21.9 along c, with a harmonic mean of 15.0."]}, "run_times": {"this_property": ["r²SCAN single point with band energies, 7 runs (12 atoms, 200 k-points): from 12 s (bands at 156 k-points) to 48 s (bands at 1,001 k-points) on 16 vCPUs, summing to 2.7 min.", "BoltzTraP2, band interpolation and Boltzmann transport, 4 runs (12 atoms): from 4 s (8 bands, 69 irreducible k-points) to 13 s (9 bands, 1,001 irreducible k-points) on 4 vCPUs (AMD EPYC), summing to 30 s.", "Together these used 46 vCPU-minutes."]}}